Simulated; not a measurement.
{"material": "amorphous Zr₅₀Hf₂₅Y₂₅ oxide", "nominal_atomic_percent": {"Hf": 8.7, "O": 65.22, "Y": 8.7, "Zr": 17.39}, "how_its_cells_were_made": "The learned potential PET-MAD-S 1.6 cooled 6 melts of about 100 atoms (starting temperature 4200 to 4500 K) at 93 to 890 K/ps, with its pressure corrected to DFT's, to 45% of their starting temperature, and then to 300 K in a few ps. VASP, in r²SCAN+rVV10 without spin, then relaxed each glass's atoms and volume at 0 K. Springs kept the hot anions from pairing. So fast a quench leaves more disorder than a real glass has, and the composition may really crystallise or unmix.", "cell": "Number 6 of 6. One cell's values scatter about the glass's.", "atoms_in_the_cell": {"Hf": 9, "O": 64, "Y": 8, "Zr": 17}, "structure": {"method": "A learned potential's quench, last relaxed in r²SCAN+rVV10 by our DFT code.", "cubic_cell_side_angstrom": 10.871, "positions_angstrom": {"Hf": [[8.82, 9.67, 3.15], [6.24, 4.46, 3.53], [2.34, 2.72, 1.04], [7.07, 1.51, 2.39], [4.47, 1.26, 9.78], [0.47, 4.07, 6.09], [0.03, 9.46, 6.68], [1.48, 0.91, 3.73], [10.38, 0.49, 1.08]], "O": [[5.78, 1.43, 0.75], [0.95, 3.51, 10.7], [2.58, 10.16, 3.24], [4.56, 5.2, 4.26], [10.84, 9.28, 8.89], [2.37, 4.93, 5.8], [9.33, 9.91, 5.08], [3.33, 1.15, 5.21], [9.18, 10.61, 7.31], [5.88, 10.13, 5.89], [8.59, 5.61, 7.51], [5.81, 2.82, 9.18], [3.45, 5.15, 8.35], [6.72, 5.45, 10.21], [4.49, 0.67, 7.68], [2.97, 8.7, 9.56], [6.53, 10.36, 2.65], [0.24, 4.74, 8.08], [7.16, 3.72, 1.78], [1.39, 7.19, 1.5], [7.03, 8.97, 8.22], [3.65, 6.32, 10.76], [3.02, 0.71, 0.38], [2.7, 7.24, 3.69], [7.08, 4.62, 5.36], [8.64, 1.59, 0.98], [9.43, 6.0, 0.92], [6.72, 7.77, 0.9], [5.84, 2.37, 3.82], [1.98, 10.03, 7.49], [0.7, 6.74, 9.88], [2.47, 1.23, 9.01], [2.62, 4.35, 2.25], [7.36, 0.66, 9.43], [7.3, 1.83, 6.44], [5.3, 5.82, 1.99], [5.01, 10.1, 10.08], [7.5, 6.06, 3.21], [1.13, 2.78, 4.65], [6.69, 7.25, 6.39], [5.15, 7.29, 8.91], [0.77, 2.36, 7.35], [8.59, 0.95, 3.56], [10.08, 8.09, 2.65], [4.66, 3.2, 6.24], [3.17, 1.82, 2.76], [6.15, 4.98, 7.91], [10.82, 10.51, 3.01], [8.88, 7.47, 9.57], [7.68, 8.36, 4.25], [9.38, 7.94, 6.78], [3.84, 3.2, 10.62], [0.87, 9.67, 0.68], [9.4, 3.44, 6.03], [0.82, 8.56, 4.97], [1.09, 7.43, 7.41], [0.67, 0.37, 5.65], [0.73, 1.79, 1.98], [8.81, 3.16, 8.99], [10.75, 0.89, 10.0], [10.79, 5.89, 5.4], [4.2, 8.51, 1.73], [3.53, 7.46, 6.7], [9.13, 9.69, 0.86]], "Y": [[5.96, 7.88, 2.98], [8.71, 9.88, 9.39], [4.72, 5.52, 6.42], [8.59, 6.34, 5.19], [3.28, 3.39, 4.36], [4.7, 9.23, 7.65], [9.37, 1.25, 5.62], [4.26, 10.84, 1.99]], "Zr": [[2.29, 1.03, 6.96], [1.23, 8.69, 2.92], [10.42, 7.66, 0.56], [4.86, 4.68, 9.66], [7.64, 3.71, 7.17], [10.27, 6.63, 8.24], [7.14, 6.84, 8.44], [1.88, 6.91, 5.54], [2.5, 6.85, 8.94], [0.01, 2.93, 9.15], [7.68, 9.22, 6.23], [7.53, 5.77, 1.12], [3.2, 6.19, 1.96], [7.45, 2.27, 10.3], [4.94, 8.23, 10.75], [5.39, 1.39, 5.92], [1.57, 10.28, 9.71]]}}, "density": {"method": "The volume that VASP's r²SCAN+rVV10 gave after the learned potential's quench.", "known_error": "It was 4% from the measured density (root mean square) in 45 oxide glasses and dense films.", "g_per_cm3": 6.32}, "thermal_conductivity": {"method": "Calculated by the harmonic theory of Allen and Feldman, in r²SCAN+rVV10 without spin, by our plane-wave PAW DFT code. That relaxed the cell's atoms again at its volume, to 0.003 eV/Å, and found its force constants by perturbation theory, at 500 eV and Γ. They were interpolated to 4×4×4 wavevectors, with the long-ranged forces of the Born charges. A mode's diffusivity sums its couplings to the others by the heat flux, and we gave that sum's delta function a Gaussian's standard deviation of 1.1 meV, which is four spacings of the lower half of the modes. The modes have Bose–Einstein statistics, and the structure is frozen at every temperature. Anharmonicity, the long free paths of sound waves, any electrons' heat and a film's interfaces are left out.", "known_error": "It usually reads low, and it failed its check on films. For about 55 bulk oxide glasses at room temperature, it gave a median 0.8 of the measured value, and 0.65 to 1.1 for eight in ten. About a quarter of those were measured as diffusivities, which we multiplied by our own heat capacities. For 19 oxide and nitride films the median was 0.8 too, but that range was 0.5 to 1.6, and it predicted the changes between one laboratory's films no better than assuming none. In–Zn and In–Ga–Zn oxides read 0.45 to 0.75, and no oxide of Hf or Zr could be checked. Other temperatures are nearly unchecked, and the cold values can be much lower still, as Si₃N₄'s was at 100 K.", "at_300_k_w_per_m_k": 0.884, "along_x_y_and_z_at_300_k_w_per_m_k": [0.915, 0.863, 0.873], "by_temperature_w_per_m_k": {"100 K": 0.434, "150 K": 0.608, "200 K": 0.734, "250 K": 0.822, "300 K": 0.884, "400 K": 0.959, "500 K": 0.999, "600 K": 1.02}}, "dielectric_response": {"method": "Perturbation theory in r²SCAN+rVV10 by our DFT code, on a shifted 2×2×2 mesh, with the ions' part from the harmonic modes at Γ. One soft mode can dominate that part in a cell.", "known_error": "These weren't themselves checked against measurements. In 356 oxide cells both constants were a median 2% above those of a method in VASP, whose static constant erred by about 25% against measured oxides. That one was 1.6 to 1.8 times too high for five of nine films with much La or Zr, and only 0.4 to 0.6 of the four highest measured constants, those of Nb₂O₅, SrTa₂O₆, LaLuO₃ and a bismuth borate.", "electronic_dielectric_constant": 4.35, "static_dielectric_constant": 21.6, "mean_born_charges_e": {"Hf": 4.93, "O": -2.51, "Y": 3.86, "Zr": 5.04}}, "notes_on_the_results": {"remarks": ["3 of the 6 melts showed Bragg peaks at first, and ended amorphous only when cooled again, faster."]}, "run_times": ["r²SCAN+rVV10 relaxation, perturbation theory with a field and Allen–Feldman sums in our DFT code (98 atoms): 722 s on 16 vCPUs (AMD EPYC)."]}